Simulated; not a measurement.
{"formula": "Ca3Ni8In4", "space_group": "P6_3mc", "property": "relaxed structure and formation energy", "method": {"name": "r²SCAN", "program": "dft", "known_error": "On alloys and other crystals with few anions or none in our tests, it missed measured formation enthalpies by 0.05 eV per atom and volumes by 1.5% on average. Its competing phases and elements may have used one too. Put on one zero, their energies agreed within 0.13 meV per atom in nine of ten, but about one magnetic run in fifty ended in another state."}, "notes": ["A learned potential took the relaxation's first steps, and DFT finished it. No distortion of lower symmetry was looked for, except any that an order of spins or orbitals brings, so the crystal may be unstable against one.", "The hull is built from a list of measured and predicted phases of these elements, in the same method. Most of those were relaxed by a learned potential and then loosely by DFT, which in a few left the potential's cell as it was.", "In our tests the cohesive energies of 22 transition metals missed by 0.4 eV per atom on average, and a compound carries its elements' errors in proportion.", "The states at the Fermi level are averaged over about 0.1 eV.", "A label such as Ni1 counts that element's sites, in the structure's order.", "The formation energy is relative to fcc Ca, ferromagnetic fcc Ni and tetragonal In.", "Our list of phases has no other structure of this formula, so none was compared."], "values": {"formation_energy_eV_per_atom": -0.269, "energy_above_hull_meV_per_atom": 6, "cohesive_energy_eV_per_atom": 3.81, "band_gap_eV": 0.0, "states_at_fermi_level_per_eV_per_atom": 0.66, "unenhanced_sommerfeld_coefficient_mJ_per_K2_per_mol_of_atoms": 1.54, "density_g_per_cm3": 6.78, "volume_Å3_per_atom": 17.14, "magnetic_order": "none", "dimensions_of_bonding": 3, "is_polar": true, "nearest_neighbours_Å": {"Ni–Ni": 2.38, "Ni–In": 2.54, "Ca–Ni": 3.13}, "neighbours": {"Ca": "8 Ni at 3.13 to 3.47 Å, 6 In at 3.17 to 3.31 Å and 4 Ca (2 at 3.68 and 2 at 3.84 Å)", "Ni1": "9 Ni (3 at 2.38, 3 at 2.41 and 3 at 2.50 Å) and 3 In at 2.67 Å [icosahedron]", "Ni2": "4 In (3 at 2.54 and 1 at 2.63 Å) and 6 Ca (3 at 3.13 and 3 at 3.35 Å)", "Ni3": "7 Ni at 2.38 to 2.59 Å, 3 In (1 at 2.63 and 2 at 2.64 Å) and 2 Ca at 3.18 Å [icosahedron]", "Ni4": "4 Ni (1 at 2.50, 1 at 2.52 and 2 at 2.56 Å), 4 In (1 at 2.69, 2 at 2.72 and 1 at 2.76 Å) and 4 Ca (2 at 3.15 and 2 at 3.47 Å)", "In1": "4 Ni (1 at 2.63 and 3 at 2.69 Å) and 6 Ca (3 at 3.25 and 3 at 3.31 Å)", "In2": "8 Ni at 2.54 to 2.76 Å and 4 Ca (2 at 3.17 and 2 at 3.27 Å)"}, "shortest_distances_of_other_pairs_Å": {"In–In": 3.68}, "lowest_mixture_of_other_formulas": [{"formula": "Ni", "share_of_atoms": 0.533}, {"formula": "CaIn", "space_group": "I4/mmm", "share_of_atoms": 0.267, "formation_energy_eV_per_atom": -0.586, "structure_is_from": "the Materials Project"}, {"formula": "CaIn2", "space_group": "P6_3/mmc", "share_of_atoms": 0.2, "formation_energy_eV_per_atom": -0.594, "structure_is_from": "the Materials Project"}], "energy_above_that_mixture_meV_per_atom": 6}, "measured": ["Measured at an unlisted temperature: a = 8.989 Å and c = 7.522 Å (Zaremba et al., Journal of Solid State Chemistry 160, 415, 2001; COD 1536946). The relaxed volume is 2.3% smaller. In the measured cell, the relaxed fractional coordinates put every atom within 0.03 Å of its measured place.", "Measured: volume 17.55 Å³/atom (diffraction)."], "structure": {"cell": {"a": 8.918, "c": 7.466}, "sites": [["Ca", "6c", 0.4708, 0.5292, 0], ["Ni", "2a", 0, 0, 0.232], ["Ni", "2b", "1/3", "2/3", 0.3076], ["Ni", "6c", 0.0969, 0.9031, 0.9841], ["Ni", "6c", 0.159, 0.841, 0.6717], ["In", "2b", "1/3", "2/3", 0.6594], ["In", "6c", 0.1691, 0.8309, 0.3031]], "relaxed_in": "r²SCAN", "before_relaxation": {"source": "a measured one from the Crystallography Open Database", "space_group": "P6_3mc", "cell": {"a": 8.989, "c": 7.522}, "sites": [["Ca", "6c", 0.4704, 0.5296, 0], ["Ni", "2a", 0, 0, 0.2324], ["Ni", "2b", "1/3", "2/3", 0.3086], ["Ni", "6c", 0.0986, 0.9014, 0.9846], ["Ni", "6c", 0.1604, 0.8396, 0.672], ["In", "2b", "1/3", "2/3", 0.6596], ["In", "6c", 0.1694, 0.8306, 0.3045]]}}, "notes_on_the_results": {"notes": ["The relaxed crystal is itself among the listed phases, one from the Materials Project, and the Materials Project or the COD lists a sample in its space group.", "No lower state came from starting with parallel or opposed spins."]}, "run_times": {"relaxation_and_ground_state": ["The learned potential PET-OMat, first guess at the structure, which DFT may not use (30 atoms): 13 s on 4 vCPUs (AMD EPYC).", "r²SCAN single point, 2 runs (30 atoms): 74 s (80 k-points, light settings) and 2.2 min (3×3×3 k-mesh, spin-polarised) on 4 vCPUs (AMD EPYC).", "r²SCAN single point, 12 runs: from 38 s (30 atoms, 80 k-points, spin-polarised, light settings) to 3.4 min (60 atoms, 40 k-points, spin-polarised, light settings) on 16 vCPUs, summing to 14 min.", "r²SCAN relaxation (30 atoms, 5×5×5 k-mesh, 5 steps): 45 s on 16 vCPUs (AMD EPYC).", "r²SCAN single point with band energies (30 atoms, 150 k-points, bands at 68 k-points): 93 s on 16 vCPUs (AMD EPYC).", "Together these used 4.6 vCPU-hours."]}}